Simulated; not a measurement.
{"formula": "Ta2Ir3B5", "space_group": "Imm2", "property": "Bader charges", "method": {"name": "r²SCAN, with Bader's analysis of the density", "program": "our DFT code", "known_error": "In our tests on over 100 crystals, our DFT code's and VASP's mean charges of an element differed by 0.01 e in the median, and by about 0.3 e at most, in perchlorates, where our DFT code's match a calculation with all the electrons."}, "notes": ["Sites are numbered by element in the order of the structure's list, and are given only where an element's atoms differ by 0.05 e or more.", "A Bader charge is not an oxidation state: in a salt it's usually smaller, and in an alloy it also counts how the atoms share the space.", "Our own script averages the atoms' charges, and gives any maximum of the density on a bond between two like atoms of a non-metal or metalloid to those atoms.", "Electrons between the atoms, as in an electride, count as an atom's unless the density has a maximum there.", "The values leave out spin–orbit coupling."], "structure": {"cell": {"a": 2.945, "b": 15.833, "c": 4.7}, "sites": [["Ta", "4d", 0, 0.3533, 0], ["Ir", "2a", 0, 0, 0.5031], ["Ir", "4d", 0, 0.0938, 1.0021], ["B", "2b", 0, 0.5, 0.659], ["B", "4d", 0, 0.2227, 0.197], ["B", "4d", 0, 0.2215, 0.8033]], "relaxed_in": "r²SCAN", "starting_structure": "a calculated one, made by putting other elements into a structure from the Materials Project or the Crystallography Open Database and relaxing it with the learned potential PET-OMat"}, "values": {"mean_charges_e": {"Ta": 1.64, "Ir": -0.62, "B": -0.29}, "charges_of_unlike_sites_e": {"Ir1": -0.79, "Ir2": -0.53, "B1": 0.17, "B2": -0.39, "B3": -0.4}, "mean_basin_volumes_Å3": {"Ta": 11.3, "Ir": 16.8, "B": 7.3}}, "ground_state": {"method": "r²SCAN", "program": "our DFT code", "energy_above_hull_meV_per_atom": 55, "magnetic_order": "none"}, "run_times": {"this_property": ["Our DFT code, r²SCAN single point with Bader charges (10 atoms, 972 k-points): 34 s on 4 vCPUs (AMD EPYC)."]}}